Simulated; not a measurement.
{"formula": "HfSeS", "space_group": "P3m1", "property": "orbital make-up of the electronic states", "method": {"name": "r²SCAN+rVV10, with Löwdin's projections of the states", "program": "our DFT code", "known_error": "In our tests on 61 crystals, our DFT code and VASP agreed within 0.05 eV on a centre and 1 point on a share nine times in ten, but another choice of orbitals often changes a share by 10 to 60% of itself, and typically moves a centre by 0.1 eV, or by 0.3 for an early metal's d and 0.7 for a metal's p."}, "notes": ["Our DFT code projects the states on free atoms' orbitals, made orthogonal by Löwdin's method, and our own script averages over energy, so counts and shares are approximate.", "A shell's centre is the mean energy of the middle 80% of its filled states, over all its element's atoms, and its marks are the means around their 10% and 90% points. Its count includes its share of the bonds, so a formally empty shell has one too.", "Energies are from the valence-band top, and states are counted down to −17 eV. A shell may have gaps between its marks, so its centre is a mean and needn't be a level. Weight in a distant band can pull a mark far out, and the centre too.", "The shares of the highest filled and the lowest empty state are means over any states that are degenerate with them. Those within 0.3 eV can differ, since a flatter band nearby can outweigh that state.", "The rest of the states lies in shells that aren't named, such as most elements' outer s, or in no orbital, as between the atoms. Most metals' empty p shells aren't projected on, so their neighbours' counts and shares take in part of that weight.", "These states are calculated without spin–orbit coupling, which would split Hf 5d and Se 4p.", "The remaining notes are on the crystal's structure and ground state.", "With spin–orbit coupling a gap in r²SCAN+rVV10 is usually too narrow, so it needn't be nearer the real one than the gap without."], "caution": "The crystal's structure or ground state is in some doubt; see the notes after the results.", "values": {"filled_shells": {"Hf 5d": {"electrons_per_atom": 2.6, "centre_eV": null, "lower_mark_eV": null, "upper_mark_eV": -1.6}, "Se 4p": {"electrons_per_atom": 4.5, "centre_eV": -2.31, "lower_mark_eV": -4.2, "upper_mark_eV": -0.9}, "S 3p": {"electrons_per_atom": 4.6, "centre_eV": -3.01, "lower_mark_eV": -4.6, "upper_mark_eV": -1.2}}, "shares_within_0.3_eV_of_the_valence_band_top_percent": {"Se 4p": 58, "S 3p": 34, "Hf 5d": 5, "the rest": 2}, "shares_within_0.3_eV_of_the_conduction_band_bottom_percent": {"Hf 5d": 73, "S 3p": 12, "Se 4p": 7, "the rest": 8}, "shares_of_the_highest_filled_state_percent": {"Se 4p": 62, "S 3p": 34, "Hf 5d": 2, "the rest": 2}, "shares_of_the_lowest_empty_state_percent": {"Hf 5d": 76, "S 3p": 12, "Se 4p": 5, "the rest": 7}}, "structure": {"cell": {"a": 3.69, "c": 6.051}, "sites": [["Hf", "1a", 0, 0, 0], ["Se", "1b", "1/3", "2/3", 0.2655], ["S", "1c", "2/3", "1/3", 0.7708]], "relaxed_in": "r²SCAN+rVV10", "starting_structure": "a calculated one from the Materials Project"}, "ground_state": {"method": "r²SCAN+rVV10", "program": "our DFT code", "energy_above_hull_meV_per_atom": 2, "magnetic_order": "none"}, "notes_on_the_results": {"notes": ["Part of Hf 5d lies far down, among the s bands, which pull its lower mark down to −11.3 eV, and can pull its centre too, which comes out at −3.83 eV, so neither is given as a value.", "The remaining notes are on the crystal's structure and ground state.", "At its size, the gap in r²SCAN+rVV10 is typically 20 to 40% too narrow, by our tests, and can be under half the real one."]}, "run_times": {"this_property": ["Our DFT code, r²SCAN+rVV10 single point with density of states (3 atoms, 256 k-points, 2,601-point k-mesh for the density of states): 23 s on 4 vCPUs (AMD EPYC)."]}}